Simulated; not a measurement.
{"formula": "TiAuGa", "space_group": "Cmcm", "property": "band gap", "method": {"name": "HSE06, without phonons or spin–orbit coupling", "program": "dft", "known_error": "In our tests HSE06 closed several narrow gaps, of up to 0.3 eV, and an optical one of 0.75 eV. A zero can also be false where the real crystal has a lower symmetry."}, "caution": "The crystal's structure or ground state is in some doubt; see the notes after the results.", "structure": {"cell": {"a": 4.22, "b": 12.425, "c": 3.738}, "sites": [["Ti", "4c", 0, 0.0847, 0.25], ["Au", "4c", 0, 0.7289, 0.25], ["Ga", "4c", 0, 0.4256, 0.25]], "relaxed_in": "r²SCAN", "starting_structure": "a calculated one from the Alexandria database"}, "values": {"band_gap_eV": 0.0, "sizes_of_the_largest_moments_within_atomic_spheres_μB": {"Ti": 0.39}}, "ground_state": {"method": "r²SCAN", "program": "dft", "energy_above_hull_meV_per_atom": 69, "band_gap_eV": 0.0, "band_gap_with_spin_orbit_eV": 0.0, "magnetic_order": "antiferromagnetic", "kind_of_order_is_decided_in_this_method": false}, "notes_on_the_results": {"notes": ["The remaining notes are on the crystal's structure and ground state.", "The crystal lies 69 meV per atom above another structure of this formula, one from our own calculations in space group P6_3mc.", "The magnetic order is undecided, since the lowest states are too close to rank with confidence. Only some starts reach its moments, and DFT often gives such a metal moments that the real one lacks, so this one's may not be real."]}, "run_times": {"this_property": ["HSE06 single point with band energies (12 atoms, 96 k-points, bands at 10 k-points, spin-polarised): 48 s on 16 vCPUs (AMD EPYC)."]}}